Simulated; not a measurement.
{"step": "NH2NH* → NHNH* + H*", "covered_by": "F*, 12 in the cell, or 11.9 a nm²", "face": "Rh(111)", "about": "Part of a network of reactions for the thermal atomic layer deposition of Rh on itself. The slab was cut from the crystal at rev-vdW-DF2's lattice (a = 3.811 Å), and is 6.6 Å thick, with its lowest 50% of atoms held. In rev-vdW-DF2's tests of this slab with Cl, CO and an adatom, a finer k-mesh than the energies' moved an energy of adsorption by up to 0.01 eV (0.6%), a wider cell (where the site was the same) by 0.04 eV (2.1%), and more held layers by 0.06 eV (3.0%), where the percentages are of those energies' mean size. The clean slab has no moment in rev-vdW-DF2, but r²SCAN+rVV10 has a magnetic state that is 3 meV an atom lower, which isn't used.", "method": "Plane-wave PAW DFT in our DFT code. rev-vdW-DF2 made the structures and vibrations, from starts that learned potentials proposed, and r²SCAN+rVV10, optB88-vdW and RPBE are single points on those structures. optB88-vdW is close kin to rev-vdW-DF2, so their agreement shows little. RPBE has no dispersion, so it binds large fragments too weakly, to the slab and to each other. A star marks what is adsorbed. Energies are electronic, with no zero-point energy unless they say so. PET-MAD ran with D3 dispersion. The slab is Rh64, with its lowest 32 atoms held, in a cell of 1.01 nm² by 22.5 Å, with a dipole correction. Its k-mesh is 2×2 shifted for structures and 3×3 shifted for energies, which are extrapolated from a Gaussian smearing of 0.2 eV. Each energy had a search for lower electronic states. rev-vdW-DF2's also tested for a magnet, and the other methods have spin only where it found one. In a bond or a structure the slab's atoms are marked (s) and the layer's (l), and z is from the slab's highest atom under the layer alone. Atoms count as bonded within 1.22 times the sum of their covalent radii plus 0.1 Å, and hollows of different stacking aren't told apart. Wavenumbers are with the slab held still, so by the reduced mass the stretch of a bond to one of its atoms is too low, by up to about half where that atom is much the lighter. The layer is held still too, so the stretch of a heavy atom's bond to one of its light atoms can be several times too low. The layer's copies are spectators, and whatever the equation names is added to them. Every structure has that same count, which stay whole on the slab but are arranged anew, and its energy is taken against the layer alone, as its own search arranged it, which needn't be the lowest way. What is added can squeeze the spectators into the rest of a small cell, which can cost more than on a wide face at this coverage. Only a metal atom that is added, bare or in a complex, may bond to spectators, and not if one of its ligands is their like. Any other bond to one counts as another species, and so as another step. Whether such a layer would form, or last at a process's temperature, isn't tested here. Each reactant and product is at its lowest found, in a cell of its own with the whole layer.", "the_layer_alone_in_rev-vdW-DF2": {"copies_by_their_bonds": {"F to 2 Rh": 6, "F to 1 Rh": 4, "F to 3 Rh": 2}}, "search": "The learned potential PET-MAD began 18 scans and 40 guesses with the bonds half made, tried tops in 64 further arrangements of the spectators, and refined the lowest. DFT tried 3 of its lowest paths, and a lower one may exist. Moves between sites, of the spectators too, are taken to be faster than the step.", "known_errors": ["Against 15 barriers of small molecules on Ru, Rh, Ir and NiAl, derived from measurements (three are those of functionals that match molecular beams, one of them RPBE), the mean absolute error was 0.41 eV (46% of the mean size) in rev-vdW-DF2, 0.50 (55%) in r²SCAN+rVV10, 0.35 (39%) in optB88-vdW and 0.16 (18%) in RPBE. On average rev-vdW-DF2 put the 7 from the gas 0.56 eV (77%) too low, the 5 splittings on the surface 0.29 eV (31%) too low and the 3 recombinations 0.28 eV (22%) too high. In rev-vdW-DF2, 29 differences between them of over 0.2 eV (0.87 on average) were 58% off, and 86% had the right sign. So rev-vdW-DF2 missed our pass mark (0.2 eV and 25%, with differences under 50% off and 85% right in sign). RPBE met it. Trends between faces are barely tested. No measured case had a halogen, a precursor or a large ligand, or was on Mo or a silicide.", "That check is of clean faces. Among spectators only two values were checked, water's binding among O on Ru and CO's barrier to burning among O on Rh (with 0.44 of a layer, against the measured 0.5), and the mean absolute error was 0.18 eV (20% of the mean size) in rev-vdW-DF2, 0.33 (37%) in r²SCAN+rVV10, 0.18 (21%) in optB88-vdW and 0.27 (30%) in RPBE. These are too few for a pass.", "A lower arrangement may exist. A fragment that is no step's reactant has seldom had such a start.", "Of 161 random states and tops on covered faces, a search twice as long from another seed found one lower by over 0.1 eV for 29 (18%), by 1.12 eV at most, and only a higher one for 25. It found one for 1 of the 2 that had none.", "In 14 random cases with no spin in the narrower cells, VASP's r²SCAN+rVV10 gave the saddles' heights over their two ends within 0.008 eV of this program's on average (1.0% of their mean size), and 0.04 eV at worst."], "outcome": "The top is a saddle that was converged on DFT's forces, with a negative curvature along its mode. DFT relaxations from its two sides gave the structures before and after it. Those could stop at 0.05 eV/Å, so either may be a shelf and no true minimum.", "top_above_the_reactants_eV": {"covered": {"rev-vdW-DF2": 2.83, "r²SCAN+rVV10": 2.79, "optB88-vdW": 2.93, "RPBE": 3.26, "range": "0.47 eV, 16% of their mean size (0.14 eV without RPBE)"}, "clean": {"rev-vdW-DF2": 1.06, "r²SCAN+rVV10": 1.15, "optB88-vdW": 1.1, "RPBE": 1.11}}, "top_above_the_products_eV": {"covered": {"rev-vdW-DF2": 1.54, "r²SCAN+rVV10": 1.5, "optB88-vdW": 1.6, "RPBE": 1.86, "range": "0.36 eV, 22% of their mean size (0.10 eV without RPBE)"}, "clean": {"rev-vdW-DF2": 0.8, "r²SCAN+rVV10": 0.89, "optB88-vdW": 0.79, "RPBE": 0.82}}, "reaction_energy_eV": {"covered": {"rev-vdW-DF2": 1.29, "r²SCAN+rVV10": 1.3, "optB88-vdW": 1.33, "RPBE": 1.41, "range": "0.12 eV, 9% of their mean size (0.04 eV without RPBE)", "signs": "agree"}, "clean": {"rev-vdW-DF2": 0.27, "r²SCAN+rVV10": 0.26, "optB88-vdW": 0.3, "RPBE": 0.29}}, "rise_of_the_top_from_the_clean_face_eV": {"rev-vdW-DF2": 0.99, "r²SCAN+rVV10": 0.95, "optB88-vdW": 0.99, "RPBE": 1.42, "range": "0.47 eV, 43% of their mean size (0.04 eV without RPBE)", "signs": "agree"}, "rates": {"about": "By transition-state theory, at kT/h over the highest in free energy of the top and the two sides, with no tunnelling, diffusion or count of equivalent paths. Where two fragments meet, a constant is per site, and is to be multiplied by both coverages. The adsorbate's atoms vibrate harmonically on a rigid slab, with imaginary modes and those under 50 cm⁻¹ raised to that, which understates the entropy of what is loosely bound. They leave out the layer's own vibrations and the entropy of its arrangements.", "°C": [200, 300, 400], "forward": {"rev-vdW-DF2_zero_point_change_to_the_top_eV": -0.21, "rev-vdW-DF2_prefactor_over_the_top_at_300_°C_per_s": "7.0e+12", "log10_rate_constant_per_s": {"rev-vdW-DF2": [-15.2, -10.2, -6.7], "r²SCAN+rVV10": [-14.8, -9.9, -6.4], "optB88-vdW": [-16.3, -11.1, -7.5], "RPBE": [-19.8, -14.0, -9.9], "range": [5.0, 4.1, 3.5], "range_without_RPBE": [1.5, 1.2, 1.1]}}, "backward": {"rev-vdW-DF2_zero_point_change_to_the_top_eV": -0.04, "rev-vdW-DF2_prefactor_over_the_top_at_300_°C_per_s": "5.6e+12", "log10_rate_constant_per_s": {"rev-vdW-DF2": [-3.3, -0.4, 1.6], "r²SCAN+rVV10": [-2.9, -0.1, 1.9], "optB88-vdW": [-3.9, -1.0, 1.1], "RPBE": [-6.7, -3.2, -0.8], "range": [3.8, 3.1, 2.7], "range_without_RPBE": [1.0, 0.9, 0.8]}}}, "in_rev-vdW-DF2": {"apart": {"NH2NH*": "N to 1 Rh", "H*": "H to 3 Rh", "NHNH*": "N to 1 Rh"}, "along_the_path": {"before": {"eV_against_the_top_on_the_structures_mesh": -1.97, "parting_N3–H5_Å": 1.04, "bonded": "N to 2 Rh; N to 1 Rh"}, "top": {"eV_against_the_top_on_the_structures_mesh": 0.0, "parting_N3–H5_Å": 1.57, "bonded": "N to 2 Rh; N to 1 Rh; H to 1 Rh"}, "after": {"eV_against_the_top_on_the_structures_mesh": -0.24, "parting_N3–H5_Å": 2.31, "bonded": "N to 2 Rh; N to 1 Rh; H to 3 Rh"}}, "at_the_top": {"bonds_to_the_slab_Å": {"N1–Rh(s)": [2.06, 2.08], "N3–Rh(s)": [2.02], "H5–Rh(s)": [1.73]}, "own_bonds_Å": {"N1–H2": 1.04, "N1–N3": 1.34, "N3–H4": 1.04}, "bader_charge_e": 0.12, "bader_charges_e": {"N1": -0.5, "H2": 0.46, "N3": -0.51, "H4": 0.48, "H5": 0.19}, "work_function_eV": {"the_layer_alone": 8.14, "with_it": 7.16}, "wavenumbers_cm-1": "910i 243 273 380 417 481 549 684 745 877 1140 1159 1299 3246 3267", "to_the_nearest_spectators_Å": ["H5–F(l) 2.17", "H5–F(l) 2.49", "H4–F(l) 2.52"], "structure_Å": "N1 0.00 0.00 1.61; H2 0.09 -0.62 2.44; N3 -0.09 1.31 1.83; H4 0.43 1.74 2.62; H5 -1.47 1.83 1.27; Rh(s) 1.33 -0.38 0.06; Rh(s) -1.30 -0.41 0.06; Rh(s) 0.03 1.96 -0.08; Rh(s) -2.66 1.92 0.02; F(l) -1.58 3.91 1.86; F(l) -3.94 1.89 1.62; F(l) 1.26 4.00 1.88"}}, "run_times": ["a search for a fragment's layers with the learned potential PET-MAD (88 atoms): 1,709 s on 16 vCPUs (AMD EPYC).", "anneals by molecular dynamics, and relaxations with a learned potential, and not DFT (76 atoms): 104 s on one shared H100.", "relaxations with a learned potential, and not DFT (76 atoms): 2 s on one shared H100.", "rev-vdW-DF2 relaxation of a slab in our DFT code, 4 runs (76 atoms): 58 to 104 s each on 16 vCPUs (AMD EPYC).", "rev-vdW-DF2 single point on a slab in our DFT code, with a search for lower electronic states, 3 runs (76 to 81 atoms): 21 to 423 s each on 16 vCPUs (AMD EPYC, Intel Xeon).", "a search for a fragment's poses with the learned potential PET-MAD (69 atoms): 74 s on 16 vCPUs (AMD EPYC).", "a search for a step's saddles with the learned potential PET-MAD, 2 runs (69 to 81 atoms): 369 to 2,336 s each on 16 vCPUs (AMD EPYC).", "a search for a fragment's poses among spectators with the learned potential PET-MAD (81 atoms): 398 s on 16 vCPUs (Intel Xeon).", "rev-vdW-DF2 search for a saddle and its ends in our DFT code, with the learned potential PET-MAD choosing the steps (81 atoms): 651 s on 16 vCPUs (AMD EPYC).", "r²SCAN+rVV10 single point on a slab in our DFT code, with a search for lower electronic states, 2 runs (76 to 81 atoms): 120 to 171 s each on 16 vCPUs (AMD EPYC).", "optB88-vdW single point on a slab in our DFT code, with a search for lower electronic states, 2 runs (76 to 81 atoms): 36 to 71 s each on 16 vCPUs (AMD EPYC, Intel Xeon).", "RPBE single point on a slab in our DFT code, with a search for lower electronic states, 2 runs (76 to 81 atoms): 35 to 71 s each on 16 vCPUs (AMD EPYC, Intel Xeon).", "rev-vdW-DF2 force constants of an adsorbate by finite differences in our DFT code (81 atoms): 583 s on 16 vCPUs (AMD EPYC)."]}